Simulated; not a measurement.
{"formula": "SiO2", "space_group": "Ia-3d", "property": "band gap", "method": {"name": "HSE06, without phonons or spin–orbit coupling, but for the values that name the coupling", "program": "dft"}, "notes": ["HSE06's band edges were sought on its k-mesh, at points where the ground state's bands lie at or near their edges, and where its own levels pointed to a narrower gap. So a place that symmetry doesn't fix is usually taken from those bands, and is only rough.", "Coordinates of k are in the reciprocal axes of the conventional cell."], "caution": "The crystal's structure or ground state is in some doubt; see the notes after the results.", "structure": {"cell": {"a": 10.13}, "sites": [["Si", "24d", 0.375, 0, 0.25], ["O", "48g", 0.125, 0.2821, 0.9679]], "relaxed_in": "r²SCAN", "starting_structure": "a calculated one from the Open Quantum Materials Database"}, "values": {"band_gap_eV": 7.59, "gap_type": "indirect, but nearly direct", "valence_top_at": "near k = (0.63, 0.37, 0.33)", "conduction_bottom_at": "Γ", "least_direct_gap_eV": 7.61, "least_direct_gap_at": "Γ", "band_gap_with_spin_orbit_eV": 7.59}, "measured": ["Measured on SiO2 (phase not stated): band gap 9.0 eV (300 K).", "Measured on SiO2 (amorphous, fused silica): band gap 9.0 eV (298 K).", "Measured on SiO2 (amorphous): band gap 8.9 eV (approximate).", "Measured on SiO2 (P42/mnm): optical gap 8.75 eV (single crystal, 290 K, optical absorption threshold)."], "ground_state": {"method": "r²SCAN", "program": "dft", "energy_above_hull_meV_per_atom": 14, "band_gap_eV": 6.39, "magnetic_order": "none"}, "notes_on_the_results": {"notes": ["Spin–orbit coupling doesn't change the gap in r²SCAN on this structure, and so is taken not to change HSE06's.", "The remaining notes are on the crystal's structure and ground state.", "The crystal lies 14 meV per atom above another structure of this formula, a measured one (COD 9005017) in space group P3_221."], "on_the_method": {"known_error": "In our tests on 19 crystals other than halides to which it gave over 6 eV, HSE06 missed the measured gap, mostly an edge of absorption, by 0.65 eV on average, and was usually too narrow."}}, "run_times": {"this_property": ["HSE06 single point with band energies (36 atoms, 3×3×3 k-mesh, bands at 4 k-points): 16 s on 16 vCPUs (AMD EPYC).", "r²SCAN+SOC single point with band energies (36 atoms, 3×3×3 k-mesh, with a search for the band edges over many further k-points): 20 s on 16 vCPUs (Intel Xeon).", "Together these used 9.6 vCPU-minutes.", "Of these, the runs added for a study of the band edges with spin–orbit coupling (methods run: r²SCAN+SOC) used 5.3 vCPU-minutes.", "A calculation may also rest on runs that weren't added for it."]}}